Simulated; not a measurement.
{"formula": "Tl2ThF6", "space_group": "P-62m", "property": "band gap", "method": {"name": "HSE06, without phonons or spin–orbit coupling, but for the values that name the coupling", "program": "dft", "known_error": "In our tests on ten halides of Tl or Pb, HSE06 without spin–orbit coupling missed the measured gap by 0.3 eV on average, either way."}, "notes": ["The change that spin–orbit coupling makes to the gap is from HSE06 made self-consistent with it.", "In our tests on five halides of Tl or Pb, HSE06's gap with the coupling was 0.4 to 1.0 eV narrower than the measured one."], "structure": {"cell": {"a": 6.87, "c": 3.842}, "sites": [["Tl", "2c", "1/3", "2/3", 0], ["Th", "1b", 0, 0, 0.5], ["F", "3f", 0.2197, 0, 0], ["F", "3g", 0.6674, 0, 0.5]], "relaxed_in": "r²SCAN", "starting_structure": "a calculated one from the Alexandria database"}, "values": {"band_gap_eV": 4.77, "gap_type": "direct", "valence_top_at": "A", "conduction_bottom_at": "A", "least_direct_gap_eV": 4.77, "band_gap_with_spin_orbit_eV": 4.61, "least_direct_gap_with_spin_orbit_eV": 4.61}, "ground_state": {"method": "r²SCAN", "program": "dft", "energy_above_hull_meV_per_atom": 0, "band_gap_eV": 4.17, "band_gap_with_spin_orbit_eV": 3.99, "magnetic_order": "none"}, "notes_on_the_results": {"notes": ["The remaining notes are on the crystal's structure and ground state.", "An estimate puts this formula's other structure higher. It rests on a stored DFT result in the DFT code's r²SCAN+rVV10, shifted by a fit to the scale of the DFT code's r²SCAN. Only the shift depends on a structure that a learned potential relaxed."]}, "run_times": {"this_property": ["HSE06 single point with band energies, 2 runs (9 atoms, 45 k-points): 9 s (bands at 4 k-points) and 15 s (bands at 1 k-point) on 16 vCPUs.", "HSE06+SOC single point with band energies (9 atoms, 45 k-points, bands at 1 k-point): 64 s on 16 vCPUs (Intel Xeon).", "Together these used 23 vCPU-minutes."]}}